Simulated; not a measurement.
{"formula": "NiPd5Cu4", "space_group": "P4/mmm", "property": "electric field gradients and quadrupole couplings", "method": {"name": "r²SCAN", "program": "dft", "known_error": "In our tests on 74 crystals, none a known magnet or with a U, 83 quadrupole couplings lay typically 10% from the measured ones, but small ones can be far off, and in four salts with nearly degenerate d orbitals Fe's Mössbauer splittings were mostly 1.6 to 3 times too large."}, "notes": ["The gradients are those of the magnetic state, whose order, uneven filling of the orbitals or slight distortion can give a site a gradient or an asymmetry that the structure's symmetry forbids. An NQR line leaves out the hyperfine field of that order, which would split it.", "The remaining notes are on the crystal's structure and ground state.", "r²SCAN can give a metal moments that are too large, or that the real one lacks, and can choose the wrong order."], "caution": "Some of these results are doubtful; see the notes after them.", "structure": {"cell": {"a": 2.961, "c": 15.032}, "sites": [["Ni", "1a", 0, 0, 0], ["Pd", "1d", 0.5, 0.5, 0.5], ["Pd", "2h", 0.5, 0.5, 0.0981], ["Pd", "2h", 0.5, 0.5, 0.2993], ["Cu", "2g", 0, 0, 0.1997], ["Cu", "2g", 0, 0, 0.3999]], "relaxed_in": "r²SCAN", "starting_structure": "a calculated one from the Alexandria database"}, "values": {"sites": null}, "ground_state": {"method": "r²SCAN", "program": "dft", "energy_above_hull_meV_per_atom": 10, "magnetic_order": "antiferromagnetic", "kind_of_order_is_decided_in_this_method": false}, "notes_on_the_results": {"notes": ["The gradients are for atoms at rest. Vzz is the tensor's principal value of largest size, in 10²¹ V/m², and η its asymmetry. C_Q is the size of eQVzz/h, for ⁶³Cu, which has spin 3/2 and Q = −220 mb (Stone, IAEA, INDC(NDS)-0833, 2021). A site's number counts its element's sites in the structure's order. None is given as a value, since a gradient at Cu didn't settle.", "At Cu1, Vzz = +0.48 along c and η = 0, so ⁶³Cu has C_Q = 2.56 MHz and its NQR line at 1.28 MHz.", "The gradient at Cu2 didn't settle, since its Vzz of about −0.09 changes by 0.05 on a coarser mesh of k-points.", "By Löwdin's projections, Cu1's d orbitals hold 9.77 electrons, and dxy + dx²−y² − (dxz + dyz)/2 − dz² is +0.01, with z along the axis of Vzz. These counts move charge from anions to cations, so they compare only between sites with like neighbours, and to about 0.03 electron. A positive imbalance makes Vzz more positive, but uneven p orbitals, which aren't counted, often outweigh it.", "Vzz at other sites: Ni −1.02, Pd1 +0.60, Pd2 −0.52, Pd3 +0.77. Vzz at Pd is unsure, since it changes much with the k-points.", "At another element's site that isn't called unsure, a coarser mesh of k-points may change the gradient by up to a quarter, or by 0.04 × 10²¹ V/m² where it is small.", "The remaining notes are on the crystal's structure and ground state.", "The magnetic order is undecided, since the lowest states are too close to rank with confidence."]}, "run_times": {"this_property": ["r²SCAN single point with electric field gradients, 2 runs (20 atoms, spin-polarised): 90 s (324 k-points) and 2.1 min (900 k-points) on 16 vCPUs (AMD EPYC).", "r²SCAN single point (20 atoms, 338 k-points, spin-polarised): 1.7 min on 16 vCPUs (AMD EPYC).", "Together these used 85 vCPU-minutes."]}}